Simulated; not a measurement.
{"formula": "Sr2EuSbO6", "space_group": "P2_1/c", "property": "Bader charges", "method": {"name": "r²SCAN, with Bader's analysis of the density", "program": "our DFT code", "known_error": "In our tests on over 100 crystals, our DFT code's and VASP's mean charges of an element differed by 0.01 e in the median, and by about 0.3 e at most, in perchlorates, where our DFT code's match a calculation with all the electrons."}, "notes": ["A Bader charge is not an oxidation state: in a salt it's usually smaller, and in an alloy it also counts how the atoms share the space.", "Our own script averages the atoms' charges, and gives any maximum of the density on a bond between two like atoms of a non-metal or metalloid to those atoms.", "The values leave out spin–orbit coupling.", "The remaining notes are on the crystal's structure and ground state.", "r²SCAN puts Eu's filled 4f levels too high, which narrows the gap of a compound of divalent Eu or closes it, and its volume can be 5% too small. It also binds trivalent Eu too weakly, by about 0.6 eV for each Eu atom beyond its usual error, in our test against measurement.", "Beside the open 4f shell of trivalent Ce, Eu or Yb, the gap in r²SCAN usually opens at the 4f levels, and was 4 to 8 times too narrow in our tests on five oxides.", "r²SCAN can choose the wrong magnetic order, or give one to a crystal that really has none."], "caution": "The crystal's structure or ground state is in some doubt; see the notes after the results.", "values": {"mean_charges_e": {"Sr": 1.62, "Eu": 2.06, "Sb": 3.04, "O": -1.39}, "mean_basin_volumes_Å3": {"Sr": 16.8, "Eu": 14.6, "Sb": 8.9, "O": 14.5}}, "structure": {"cell": {"a": 5.86, "b": 5.924, "c": 10.199, "beta": 125.44}, "sites": [["Sr", "4e", 0.2409, 0.0376, 0.7504], ["Eu", "2a", 0, 0, 0], ["Sb", "2d", 0.5, 0, 0.5], ["O", "4e", 0.1884, 0.1961, 0.4587], ["O", "4e", 0.2603, 0.7282, 0.4516], ["O", "4e", 0.3523, 0.0278, 0.2684]], "relaxed_in": "r²SCAN", "starting_structure": "a calculated one from the Open Quantum Materials Database"}, "ground_state": {"method": "r²SCAN", "program": "our DFT code", "energy_above_hull_meV_per_atom": 0, "magnetic_order": "ferromagnetic"}, "notes_on_the_results": {"notes": ["The remaining notes are on the crystal's structure and ground state.", "Learned potentials relaxed some other structures of this formula and put them higher, and DFT didn't calculate them, so one may still be lower.", "Its Eu has a moment of about 6 μB, which marks it as trivalent, or nearly so. The real trivalent ion has no moment in its ground state, since its orbital moment, which is left out here, cancels its spin. r²SCAN also puts its one empty majority-spin 4f level at or just above the Fermi level, which closes any real gap or makes it far too narrow."]}, "run_times": {"this_property": ["Our DFT code, r²SCAN single point with Bader charges (20 atoms, 160 k-points, spin-polarised): 2.1 min on 16 vCPUs (AMD EPYC)."]}}